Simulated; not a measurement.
{"series": "CCHCHCCCHO*, on the clean faces of conductors", "what_changes": "the face", "about": "These values are gathered from the members' own records, and the series may have further members that aren't given here. A pair of members is compared in the methods that have both. The methods disagree on it if two put it in opposite orders, each by more than any stated margin, and it's otherwise too close to tell if one is within that margin. Signs are counted likewise. A percentage is null where the mean size is within the margin. Agreement between methods doesn't show that they're right.", "quantities": [{"quantity": "the energy of 6 CH4(g) + H2O(g) → CCHCHCCCHO* + 11.5 H2(g), in eV", "methods_and_checks": ["Plane-wave PAW DFT. rev-vdW-DF2 made the structures and vibrations, from starts that learned potentials proposed, and r²SCAN+rVV10, optB88-vdW and RPBE are single points on those structures. optB88-vdW is close kin to rev-vdW-DF2, so their agreement shows little, and RPBE has no dispersion, so it binds large fragments too weakly. A star marks what is adsorbed. Each fragment is alone in its cell on a clean face, where a film that grows is crowded and rough. Energies are electronic, with no zero-point energy unless they say so. Against 9 binding energies of H, O and small molecules on Ru, Rh and Ir, derived from measurements, the mean absolute error was 0.33 eV (29% of the mean size) in rev-vdW-DF2, 0.49 (43%) in r²SCAN+rVV10, 0.33 (29%) in optB88-vdW and 0.29 (25%) in RPBE. In rev-vdW-DF2, all of them were too strong. RPBE's error is mostly that of NH₃ and two alkanes, which it binds too weakly or not at all. In rev-vdW-DF2, 7 differences between them of over 0.2 eV (0.61 on average) were 25% off, and 100% had the right sign. So rev-vdW-DF2 missed our pass mark (0.2 eV and 25%, with differences under 50% off and 85% right in sign). Trends between faces are barely tested. No measured case had a halogen, a precursor or a large ligand, or was on Mo or a compound."], "members": [{"member": "Ir(211)", "rev-vdW-DF2": 6.09, "r²SCAN+rVV10": 6.67, "optB88-vdW": 6.33, "RPBE": 8.7}, {"member": "Mo(111)", "rev-vdW-DF2": 4.89, "r²SCAN+rVV10": 5.6, "optB88-vdW": 5.05, "RPBE": 7.38}, {"member": "Rh(211)", "rev-vdW-DF2": 6.06, "r²SCAN+rVV10": 6.69, "optB88-vdW": 6.22, "RPBE": 8.7}], "agreement": {"margin": 0.05, "all methods but RPBE": {"on_each_member's_sign": {"agree": 3, "disagree": 0}, "on_each_pair's_order": {"agree": 2, "disagree": 0, "too_close_to_tell": 1}}, "all methods": {"on_each_member's_sign": {"agree": 3, "disagree": 0}, "on_each_pair's_order": {"agree": 2, "disagree": 0, "too_close_to_tell": 1}}, "r²SCAN+rVV10 against rev-vdW-DF2": {"on_each_member's_sign": {"agree": 3, "disagree": 0}, "on_each_pair's_order": {"agree": 2, "disagree": 0, "too_close_to_tell": 1}, "mean_difference": 0.64, "mean_absolute_difference_as_percent_of_the_mean_size": 11.3, "mean_absolute_difference_in_changes_between_members_as_percent_of_their_mean_size": 10.8}, "optB88-vdW against rev-vdW-DF2": {"on_each_member's_sign": {"agree": 3, "disagree": 0}, "on_each_pair's_order": {"agree": 2, "disagree": 0, "too_close_to_tell": 1}, "mean_difference": 0.187, "mean_absolute_difference_as_percent_of_the_mean_size": 3.3, "mean_absolute_difference_in_changes_between_members_as_percent_of_their_mean_size": 6.7}, "RPBE against rev-vdW-DF2": {"on_each_member's_sign": {"agree": 3, "disagree": 0}, "on_each_pair's_order": {"agree": 2, "disagree": 0, "too_close_to_tell": 1}, "mean_difference": 2.58, "mean_absolute_difference_as_percent_of_the_mean_size": 45.4, "mean_absolute_difference_in_changes_between_members_as_percent_of_their_mean_size": 12.5}}}]}